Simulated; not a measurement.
{"material": "amorphous SiO₂/largely crystalline HfO₂ with an oxide layer of 75% Ti and 25% Ga", "family": "dipole layers between amorphous silica and largely crystalline hafnia", "design": {"dopant": "Ga", "codopant": "Ti", "share": 75}, "added_cations_1e14_per_cm2": {"Ga": 1.81, "Ti": 5.44}, "method": "Learned potentials made this structure. NEP89 quenched the two films, and PET-MAD relaxed them, and then, with every mass set to 25 u, melted the middle of the stack at 5000 K, held it at 3200 K for 4.5 ps, cooled it to 1400 K in 9 ps and then to 100 K, and relaxed it. r²SCAN at 500 eV (PAW, Γ point, dipole correction) then relaxed it for up to 12 steps, towards 0.12 eV/Å. Atoms tagged 0 stayed where the potentials put them, and those tagged 2 moved as one body. The undoped stacks' and crystalline oxides' values were calculated beforehand in the DFT code, with the same PAW files. A threshold shift is the vacuum step of a blank, which is the same stack with a layer of HfO₂, less this stack's.", "check_against_measurements": "This method missed its check: for six elements, differences between mean shifts were 0.32 V off, where 0.25 was allowed and predicting no change gives 0.44. That supports a large change's direction, and not its size. The other quantities are unchecked. No measured shift was compared for Ga. Measured with Ti alone, in other stacks: about +0.25 V for 1 nm of its oxide (Maeng et al., Applied Physics Letters 96, 082905, 2010).", "limits": "There is no silicon channel, gate metal or fixed charge, and the layer was put at the interface by hand. The potentials have no explicit long-range electrostatics. PET-MAD's energies favour large dipoles more than r²SCAN's do, so it probably exaggerates differences between layers. The slab's free faces can set its gap. The melt's height is fixed by an assumed volume for each oxide, which the added thickness mostly repeats.", "note": "This is one small glass. Its step scatters from glass to glass by 0.6 to 1.2 V, depending on the layer, so only the mean of many is a prediction. A state's shares are as the DFT code divides it among the atoms, and another division would give other shares.", "zero_of_the_shifts": "The blank only adds HfO₂ to HfO₂, which should shift nothing, yet its vacuum step lies 0.26 ± 0.05 V from that of the stack with no layer, for an unknown cause. So the zero of these shifts is unsure by about that much, and those from the blank were mostly more negative than the measured ones.", "threshold_shift_of_all_cells_V": {"mean": 0.003, "standard_error": 0.065, "cells": 126, "mean_from_the_stack_with_no_layer": 0.259}, "r2SCAN": {"vacuum_step_hafnia_less_silica_eV": -2.036, "slab_gap_eV": 2.757, "highest_filled_state_shares": {"O": 0.95, "Si": 0.03, "Hf": 0.0, "Ti": 0.01, "Ga": 0.01}, "lowest_empty_state_shares": {"O": 0.21, "Si": 0.0, "Hf": 0.02, "Ti": 0.76, "Ga": 0.0}, "threshold_shift_V": 1.269, "largest_force_left_eV_per_angstrom": 0.078, "dopants": {"Ga": {"effective_coordination_number": 3.89, "oxygen_bond_angstrom": 1.843, "share_of_its_oxygens_on_Si": 0.5, "share_of_its_oxygens_on_Hf": 0.5}, "Ti": {"effective_coordination_number": 4.76, "oxygen_bond_angstrom": 1.913, "share_of_its_oxygens_on_Si": 0.35, "share_of_its_oxygens_on_Hf": 0.61}}, "Si_O_Si_bridges": 40, "oxygens_on_one_Si": 16, "O_O_bonds": 0}, "structure_from_the_learned_potentials": {"cell_angstrom": [10.5, 10.5, 29.0], "elements": "O Si Si O O Si Si O O Si O O O O O O Si Si O O O O O Si O O O O O Si O O Si Si Si O O O O O Si O Si O O Si O Si O O O O O O Si Si Si O Si O Si O O O O O Si Si Si O O O O O Hf O O O O O Hf O Hf O Hf O O O O Hf O O O O O Hf O Hf Hf O Hf O O Hf Hf O O O O Hf O O Hf O O Hf Hf O Hf Hf O Hf Hf O O O Hf O O O O Hf O Hf O O Hf Hf O O O O O O O O O Ti O O O O Ti Ga Ga O O O O O Ti O Ti O Ti Ti O", "tags": "10001001011011011111001100001111101001110010110010011001110010110010011122221221212122121122222112222121121211221221121211111121211221122211111111111111111111111111111", "positions_angstrom": [[1.928, 6.858, 10.312], [0.858, 0.258, 6.664], [0.683, 7.931, 6.317], [0.767, 7.976, 7.947], [5.977, 8.334, 16.442], [5.648, 7.048, 6.571], [1.409, 3.101, 6.73], [9.276, 8.023, 16.262], [6.904, 7.275, 5.519], [1.37, 2.938, 12.609], [8.023, 1.523, 13.546], [8.52, 2.298, 8.192], [0.901, 4.394, 13.24], [6.44, 3.665, 13.444], [2.857, 6.079, 8.036], [0.432, 1.755, 13.159], [0.093, 8.041, 15.202], [5.882, 9.581, 15.351], [9.538, 1.184, 15.858], [2.16, 9.492, 10.126], [10.346, 3.455, 6.471], [1.143, 9.414, 5.783], [1.23, 2.938, 10.982], [6.821, 2.203, 12.651], [4.306, 6.373, 5.915], [8.108, 4.556, 6.97], [7.948, 8.412, 7.604], [8.141, 2.042, 5.719], [5.471, 1.339, 12.832], [7.955, 2.917, 9.759], [8.365, 5.218, 16.594], [10.047, 6.322, 11.325], [2.647, 9.274, 11.666], [8.178, 8.204, 5.983], [5.339, 8.075, 10.574], [1.36, 10.481, 8.187], [1.685, 6.778, 5.789], [2.928, 2.839, 13.043], [6.182, 9.124, 9.6], [0.021, 9.422, 14.402], [8.206, 0.493, 6.272], [6.148, 6.028, 7.719], [8.051, 1.288, 15.17], [6.993, 0.261, 7.367], [0.476, 4.911, 9.32], [0.66, 7.497, 11.097], [1.627, 2.932, 8.317], [8.802, 3.104, 6.796], [10.35, 8.614, 10.164], [5.395, 8.51, 7.3], [6.852, 3.969, 9.222], [9.058, 3.833, 10.547], [4.558, 6.849, 9.831], [9.749, 0.4, 6.787], [2.838, 5.842, 6.442], [1.616, 3.793, 9.684], [10.468, 4.938, 14.437], [8.974, 4.36, 14.17], [6.639, 9.308, 8.036], [1.596, 1.596, 6.096], [9.628, 5.297, 10.117], [2.412, 4.269, 6.157], [4.676, 5.973, 13.597], [7.278, 2.131, 11.038], [9.667, 7.594, 5.793], [8.064, 9.692, 5.278], [3.147, 6.105, 9.601], [0.899, 9.18, 9.038], [7.376, 5.182, 8.288], [8.502, 5.982, 9.159], [3.245, 1.356, 19.802], [3.035, 4.538, 10.024], [4.578, 6.57, 21.911], [4.248, 8.32, 23.722], [3.099, 10.07, 23.296], [7.056, 4.82, 23.676], [8.913, 2.993, 18.074], [9.501, 8.323, 23.719], [7.099, 10.073, 21.716], [8.52, 1.319, 19.837], [0.435, 1.32, 22.189], [7.256, 10.425, 15.488], [5.692, 4.819, 22.197], [3.773, 6.658, 17.734], [3.102, 3.07, 23.293], [1.804, 4.825, 23.672], [1.178, 6.042, 17.912], [7.105, 6.564, 21.714], [5.987, 3.035, 18.192], [7.355, 10.142, 19.646], [4.575, 3.07, 21.903], [4.574, 10.073, 21.911], [9.826, 6.574, 21.906], [1.803, 1.32, 23.662], [9.5, 4.825, 23.722], [2.124, 10.008, 19.54], [0.684, 8.237, 19.956], [8.355, 6.57, 23.299], [5.69, 1.322, 22.201], [9.498, 1.316, 23.717], [8.353, 3.071, 23.304], [2.744, 10.455, 12.754], [1.85, 3.074, 21.71], [2.114, 3.089, 19.578], [4.844, 8.458, 18.281], [7.105, 3.071, 21.718], [3.448, 3.06, 17.812], [9.826, 3.074, 21.914], [6.022, 10.252, 18.16], [9.957, 4.768, 18.03], [9.82, 10.07, 21.901], [7.059, 8.32, 23.668], [4.984, 4.833, 18.195], [1.85, 10.067, 21.709], [1.854, 6.57, 21.709], [7.457, 3.079, 19.595], [7.577, 6.57, 19.705], [4.244, 1.325, 23.722], [9.948, 1.249, 18.281], [3.102, 6.569, 23.297], [6.448, 6.503, 18.024], [4.722, 1.327, 18.42], [2.19, 6.468, 19.613], [1.81, 1.516, 15.546], [0.75, 4.744, 20.006], [0.446, 4.316, 15.906], [0.441, 4.824, 22.195], [10.459, 6.577, 14.446], [1.806, 8.322, 23.666], [5.574, 4.795, 16.028], [0.699, 9.991, 18.121], [8.353, 10.07, 23.298], [7.056, 1.324, 23.677], [3.826, 1.185, 13.876], [5.976, 8.32, 19.981], [4.246, 4.816, 23.716], [0.439, 8.324, 22.191], [5.688, 8.321, 22.197], [8.572, 4.801, 19.708], [5.948, 1.343, 20.096], [9.171, 6.77, 18.349], [0.7, 1.357, 19.981], [1.533, 7.989, 15.969], [3.574, 10.069, 18.072], [6.025, 4.895, 19.998], [3.235, 8.228, 19.717], [8.762, 10.028, 18.126], [7.415, 4.262, 15.043], [4.614, 0.059, 15.437], [7.268, 6.49, 14.694], [6.396, 7.369, 11.598], [3.379, 4.819, 19.612], [6.045, 7.109, 13.364], [0.373, 0.688, 14.606], [2.325, 6.495, 16.516], [7.356, 2.622, 15.795], [3.977, 2.758, 15.317], [4.202, 8.777, 11.493], [5.813, 8.783, 13.932], [1.483, 8.242, 12.288], [2.168, 3.111, 16.26], [0.949, 2.921, 17.897], [9.843, 8.548, 18.562], [2.872, 4.975, 15.633], [7.715, 6.936, 16.432], [4.397, 4.454, 14.693], [8.538, 8.441, 19.973]]}, "structure_after_r2SCAN": {"cell_angstrom": [10.5, 10.5, 29.0], "elements": "O Si Si O O Si Si O O Si O O O O O O Si Si O O O O O Si O O O O O Si O O Si Si Si O O O O O Si O Si O O Si O Si O O O O O O Si Si Si O Si O Si O O O O O Si Si Si O O O O O Hf O O O O O Hf O Hf O Hf O O O O Hf O O O O O Hf O Hf Hf O Hf O O Hf Hf O O O O Hf O O Hf O O Hf Hf O Hf Hf O Hf Hf O O O Hf O O O O Hf O Hf O O Hf Hf O O O O O O O O O Ti O O O O Ti Ga Ga O O O O O Ti O Ti O Ti Ti O", "tags": "10001001011011011111001100001111101001110010110010011001110010110010011122221221212122121122222112222121121211221221121211111121211221122211111111111111111111111111111", "positions_angstrom": [[1.895, 6.845, 10.236], [0.858, 0.258, 6.664], [0.683, 7.931, 6.317], [0.767, 7.976, 7.947], [6.316, 8.105, 16.137], [5.648, 7.048, 6.571], [1.409, 3.101, 6.73], [9.58, 7.774, 16.02], [6.904, 7.275, 5.519], [1.578, 2.774, 12.44], [8.193, 1.33, 13.212], [8.52, 2.298, 8.192], [1.122, 4.278, 12.921], [6.459, 3.422, 13.196], [2.857, 6.079, 8.036], [0.585, 1.68, 13.046], [0.33, 7.813, 14.876], [6.169, 9.467, 15.195], [9.846, 0.965, 15.523], [2.151, 9.493, 10.146], [10.346, 3.455, 6.471], [1.143, 9.414, 5.783], [1.403, 2.706, 10.839], [6.893, 1.96, 12.434], [4.306, 6.373, 5.915], [8.108, 4.556, 6.97], [7.948, 8.412, 7.604], [8.141, 2.042, 5.719], [5.591, 1.047, 12.688], [7.954, 2.885, 9.692], [8.529, 4.967, 16.218], [10.024, 6.285, 11.319], [2.633, 9.179, 11.664], [8.178, 8.204, 5.983], [5.336, 8.079, 10.534], [1.36, 10.481, 8.187], [1.685, 6.778, 5.789], [3.138, 2.642, 12.908], [6.162, 9.153, 9.591], [0.126, 9.215, 14.147], [8.206, 0.493, 6.272], [6.148, 6.028, 7.719], [8.373, 1.057, 14.814], [6.993, 0.261, 7.367], [0.481, 4.845, 9.386], [0.634, 7.445, 11.05], [1.627, 2.932, 8.317], [8.802, 3.104, 6.796], [10.346, 8.609, 10.163], [5.395, 8.51, 7.3], [6.852, 3.969, 9.222], [9.027, 3.774, 10.556], [4.549, 6.854, 9.814], [9.749, 0.4, 6.787], [2.838, 5.842, 6.442], [1.662, 3.761, 9.674], [10.614, 4.731, 14.094], [9.123, 4.173, 13.768], [6.639, 9.308, 8.036], [1.596, 1.596, 6.096], [9.612, 5.235, 10.135], [2.412, 4.269, 6.157], [4.799, 5.861, 13.389], [7.272, 1.951, 10.83], [9.667, 7.594, 5.793], [8.064, 9.692, 5.278], [3.146, 6.099, 9.589], [0.899, 9.18, 9.038], [7.376, 5.182, 8.288], [8.518, 5.949, 9.161], [3.471, 1.058, 19.241], [3.053, 4.542, 10.041], [4.786, 6.263, 21.462], [4.456, 8.013, 23.273], [3.308, 9.763, 22.847], [7.265, 4.513, 23.227], [9.132, 2.712, 17.66], [9.709, 8.016, 23.27], [7.308, 9.767, 21.267], [8.746, 1.036, 19.413], [0.644, 1.013, 21.741], [7.61, 10.173, 15.142], [5.901, 4.512, 21.748], [4.004, 6.363, 17.294], [3.311, 2.763, 22.845], [2.013, 4.519, 23.223], [1.407, 5.768, 17.448], [7.314, 6.257, 21.265], [6.179, 2.733, 17.72], [7.587, 9.865, 19.221], [4.784, 2.763, 21.454], [4.782, 9.766, 21.462], [10.035, 6.267, 21.457], [2.011, 1.013, 23.213], [9.708, 4.519, 23.274], [2.341, 9.711, 19.089], [0.904, 7.936, 19.503], [8.564, 6.264, 22.85], [5.899, 1.016, 21.752], [9.706, 1.009, 23.269], [8.562, 2.764, 22.855], [2.672, 10.297, 12.843], [2.058, 2.767, 21.261], [2.351, 2.798, 19.15], [5.06, 8.111, 17.928], [7.314, 2.764, 21.269], [3.642, 2.884, 17.412], [10.034, 2.767, 21.465], [6.241, 9.92, 17.764], [10.18, 4.479, 17.648], [10.028, 9.764, 21.452], [7.267, 8.013, 23.219], [5.175, 4.525, 17.78], [2.058, 9.76, 21.26], [2.063, 6.263, 21.26], [7.642, 2.766, 19.146], [7.804, 6.255, 19.286], [4.453, 1.018, 23.273], [10.17, 0.972, 17.85], [3.31, 6.262, 22.848], [6.657, 6.212, 17.618], [4.943, 0.986, 17.831], [2.386, 6.186, 19.172], [2.176, 1.209, 15.256], [0.948, 4.454, 19.553], [0.608, 4.062, 15.533], [0.649, 4.518, 21.746], [10.594, 6.361, 14.154], [2.015, 8.015, 23.217], [5.83, 4.568, 15.603], [0.917, 9.695, 17.677], [8.562, 9.763, 22.849], [7.265, 1.018, 23.228], [3.997, 0.958, 13.824], [6.199, 8.001, 19.588], [4.455, 4.509, 23.268], [0.648, 8.017, 21.742], [5.897, 8.015, 21.749], [8.768, 4.478, 19.31], [6.157, 1.049, 19.621], [9.402, 6.442, 17.984], [0.937, 1.055, 19.543], [1.829, 7.739, 15.505], [3.78, 9.684, 17.646], [6.228, 4.576, 19.557], [3.461, 7.911, 19.334], [8.978, 9.766, 17.695], [7.634, 4.012, 14.773], [5.023, 0.088, 15.506], [7.478, 6.405, 14.352], [6.449, 7.361, 11.489], [3.585, 4.555, 19.227], [6.106, 7.073, 13.232], [0.743, 0.402, 14.288], [2.566, 6.212, 16.057], [7.642, 2.364, 15.462], [4.278, 2.55, 15.086], [4.202, 8.744, 11.487], [5.736, 8.761, 13.791], [1.511, 8.105, 12.252], [2.396, 2.918, 15.898], [1.176, 2.649, 17.48], [10.048, 8.267, 18.103], [3.093, 4.675, 15.216], [7.927, 6.735, 16.087], [4.696, 4.164, 14.227], [8.746, 8.151, 19.516]]}, "run_times": ["melt and quench of 2 cells with the learned potential PET-MAD, 64 runs (167 atoms): 2,525 to 5,817 s each on 4 vCPUs (AMD EPYC, Intel Xeon).", "r²SCAN relaxation, 128 runs (167 atoms): 104 to 1,191 s each on 16 vCPUs (AMD EPYC, Intel Xeon).", "HSE06 single point, 4 runs (167 atoms): 773 to 1,158 s each on 16 vCPUs (Intel Xeon)."]}